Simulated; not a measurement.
{"formula": "La2NiPdGe2", "space_group": "P-6m2", "property": "optical response and colour of a metal", "method": {"name": "r²SCAN", "program": "dft", "known_error": "In our tests on 21 metals, its reflectance near 633 nm missed the measured one by 4 percentage points in the median, but by 19 to 28 in copper, TiN and AuAl₂, and in an earlier test by 38 in VN."}, "notes": ["The spectrum is that of independent particles, without local fields or spin–orbit coupling. The free electrons' damping isn't calculated, but taken as 0.1 eV. The transitions between bands are smeared by 0.1 eV, and their lifetimes, which would smooth peaks and dips, are left out.", "A reflectance is a flat surface's at normal incidence, and the colour is that of its mirror reflection in daylight. They and ε are means over polarisations. The film is free-standing and has that mean ε, and the sunlight is AM1.5G. The sphere is far smaller than the wavelength, and a value for a range is a mean over photon energy. The dip is the lowest clear local minimum from 390 to 750 nm, and its place is only rough.", "r²SCAN misplaces the f levels of La, so the transitions from or to them are unreliable.", "The lowest plasmon is taken as the first energy at which ε₁ rises through zero with an ε₂ under 2, or under 5 if that zero is sharp. The strongest peak of energy loss can lie far higher. Over 8 eV ε₁ often grazes zero, so the plasmon can be many eV wide, and another zero could have counted. Its energy hasn't been tested against measurement."], "values": {"unscreened_plasma_energy_of_free_electrons_eV": 4.05, "least_unscreened_plasma_energy_over_polarisations_eV": 1.96, "polarisation_of_plasmon_and_onset": "across c", "lowest_plasmon_eV": 12.86, "interband_onset_eV": null, "reflectance_percent": {"450 nm": 38, "550 nm": 39, "633 nm": 51, "650 nm": 54}, "permittivity_at_633_nm": {"ε1": -2.6, "ε2": 9.1}, "dip_in_reflectance": {"wavelength_nm": 480, "reflectance_percent": 35}, "interband_ε2": {"0.5 eV": 37, "0.75 eV": 48, "1 eV": 37, "1.25 eV": 22, "1.5 eV": 20, "2 eV": 9.1, "3 eV": 10, "5 eV": 7.6}, "plasmonic_quality_−ε1/ε2_at_633_nm": 0.28, "colour_CIELAB": {"L*": 71, "a*": 7, "b*": 5, "C*": 8}, "sunlight_absorbed_by_an_opaque_piece_percent": 43, "daylight_through_a_10_nm_film_percent": 44, "width_of_hyperbolic_range_eV": 0.0, "absorption_of_a_small_sphere_in_water_um2_per_um3": {"400 to 700 nm": 23, "700 to 1350 nm": 5.7}, "mean_interband_ε2_from_800_to_2500_nm": 34}, "structure": {"cell": {"a": 4.249, "c": 8.546}, "sites": [["La", "2g", 0, 0, 0.2431], ["Ni", "1c", "1/3", "2/3", 0], ["Pd", "1f", "2/3", "1/3", 0.5], ["Ge", "1d", "1/3", "2/3", 0.5], ["Ge", "1e", "2/3", "1/3", 0]], "relaxed_in": "r²SCAN", "starting_structure": "a calculated one from the Open Quantum Materials Database"}, "ground_state": {"method": "r²SCAN", "program": "dft", "energy_above_hull_meV_per_atom": 34, "magnetic_order": "none"}, "notes_on_the_results": {"notes": ["The free electrons' plasma energy is 4.05 eV (4.8 across c and 2.0 along c). The plasmon is given for light polarised across c, where the crystal conducts best. That polarisation's ε₁ first rises through zero at 2.26 eV, but with an ε₂ of 7.4 that is too damped to count as a plasmon. The lowest zero that is sharp, or has little loss, is the plasmon at 12.86 eV.", "Up to 8 eV, the mean ε₂ of the transitions between bands has local peaks of 52 at 0.8 eV and 7.0 at 6.3 eV. For light polarised across c, the ε₂ of the transitions between bands is already over 1 at 0.3 eV, the lowest energy that is looked at, so no onset is given. A clear window, in which it stays under 1 just above the plasmon, is looked for only where the plasmon lies under 5 eV.", "At 633 nm, by axis, ε is −4.4 + 7.3i across c and 1.2 + 13i along c. Depending on the polarisation, it reflects 54% across c and 45% along c, a contrast of 9 points.", "Between 0.5 and 5 eV, a small sphere of it in water absorbs with its most prominent peak at 2.12 eV, where its cross-section for each volume is 26 μm² per μm³ and ε is −2.0 + 7.3i for the polarisation that absorbs most. By 5 eV that cross-section has risen further, to 57. The sphere's plasmon needs ε₁ near −3.5 and a small ε₂.", "From 0.3 eV, the lowest energy that is looked at, to 0.93 eV, ε₁ is negative for one polarisation and positive for another, and that is the widest of several such stretches. But to count as hyperbolic it has to be larger in size than ε₂ in both, and no such range is 0.05 eV wide. Within that stretch it comes nearest at 0.47 eV, where ε is −44 + 65i across c and 15 + 21i along c."]}, "run_times": {"this_property": ["r²SCAN single point with independent-particle optics (6 atoms, 500 k-points, 117 bands, k·p interpolation between the k-points): 69 s on 4 vCPUs (AMD EPYC)."]}}